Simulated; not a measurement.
{"formula": "GaSnMoO6", "space_group": "P4_2nm", "property": "lattice thermal conductivity", "of": {"temperature_K": 600}, "method": {"name": "the phonons' Boltzmann equation with three-phonon, four-phonon and isotope scattering but none by spins, and wave-like tunnelling between branches, on forces from r²SCAN+U", "program": "The DFT code, phono3py 4.13 and FourPhonon 1.3, with our own scripts for the force constants", "known_error": "In our test of r²SCAN near 300 K on 44 crystals that are bonded in three dimensions, it lay typically 13% above single crystals' measured values and 50% above polycrystals', and one in ten was off by a factor of 2. None of those was a metal or a magnet, or held hydrogen."}, "notes": ["The crystal is taken as perfectly ordered, and any mixing of its elements on one kind of site, as in a solid solution, would usually lower the conductivity, and greatly if their masses differ widely.", "The conductivity is a mean over directions, for the perfect lattice as it is at 0 K, whether or not that survives to this temperature.", "The force constants were fitted to the forces in 78 randomly displaced supercells, with Born charges found by perturbation theory with PBEsol+U, on the crystal as relaxed in that, with a U of 4.38 eV on Mo.", "The forces are those of the antiferromagnetic state that was calculated, at 0 K. Heat that the spins carry is left out, and so is their scattering of phonons. That scattering would lower the lattice's part, above all where the spins are disordered. In our test at 300 K, MnF₂, MnO and MnTe, and NiO and Fe₂O₃ with a U, came out at 0.7 to 1.4 times their measured conductivities, but Cr₂O₃ at 3.4 times.", "The strongest bonds set the cubic forces' share, which says little of a loosely held atom.", "The carriers' medians are weighted by the heat that each mode carries, and that of the free path needn't be the product of the other two. These medians follow whichever modes still carry the heat, so more scattering can raise them.", "Branches are counted from the lowest at each wavevector.", "The phonons' mesh has 405 wavevectors, and a listed mode's share of the heat is that of all its equivalent wavevectors together. The modes nearest Γ also stand for the longer waves that the mesh misses, so their shares, and those of the lowest frequencies, depend on the mesh.", "Tunnelling between branches is in the conductivity, and is left out of the shares of the heat and of the medians.", "The heat capacity and the diffusivity too are the vibrations' alone.", "Wavevectors q are in the reciprocal axes of the conventional cell.", "The values leave out spin–orbit coupling.", "The remaining notes are on the crystal's structure and ground state.", "The gap in r²SCAN+U may be too narrow, but a U on Mo or W can also open a gap in a crystal that is really a metal.", "r²SCAN+U can choose the wrong magnetic order, or give one to a crystal that really has none.", "A U can give moments to a compound with one d electron that really has none, as it does the metal SrVO₃, and VO₂, whose ions really pair."], "structure": {"cell": {"a": 4.612, "c": 9.358}, "sites": [["Ga", "2a", 0, 0, 0], ["Sn", "2a", 0, 0, 0.334], ["Mo", "2a", 0, 0, 0.6672], ["O", "4c", 0.1885, 0.1885, 0.8338], ["O", "4c", 0.1989, 0.1989, 0.5057], ["O", "4c", 0.2032, 0.2032, 0.163]], "relaxed_in": "r²SCAN+U (U = 2.7 eV on Mo)", "starting_structure": "a calculated one from the Alexandria database"}, "values": {"conductivity_W_per_m_K": 6.9, "conductivity_by_axis_W_per_m_K": {"a": 6.5, "b": 6.5, "c": 7.5}, "isotopically_pure_conductivity_W_per_m_K": 6.9, "conductivity_in_100_nm_grains_W_per_m_K": 5.3, "conductivity_by_axis_within_one_100_nm_grain_W_per_m_K": {"a": 5.0, "b": 5.0, "c": 5.6}, "frequency_below_which_heat_is_carried_in_100_nm_grains_cm-1": {"50%": 106, "90%": 263}, "percent_of_heat_by_the_lowest_three_branches_in_100_nm_grains": 54, "lattice_thermal_diffusivity_mm2_per_s": 2.0, "isochoric_heat_capacity_MJ_per_m3_K": 3.43, "heat_carriers": {"median_free_path_nm": 20, "median_speed_km_per_s": 3.8, "median_lifetime_ps": 4.2, "percent_of_heat_capacity_that_carries_half_the_heat": 0.82}, "frequency_below_which_heat_is_carried_cm-1": {"50%": 84, "90%": 235}, "percent_of_heat_by_frequency_cm-1": {"0 to 50": 19, "50 to 100": 38, "100 to 150": 19, "150 to 200": 8, "200 to 250": 7, "250 to 300": 3, "300 to 350": 2, "over 350": 4}, "percent_of_heat_by_branch": {"1": 27, "2": 17, "3": 20, "4": 5, "5": 4, "6": 1, "7 to 54": 25}, "modes_that_carry_the_most_heat": [{"branch": 3, "at": "q = (1/9, 0, 0)", "equivalent_wavevectors": 4, "frequency_cm-1": 54, "speed_km_per_s": 6.7, "lifetime_ps": 18, "percent_of_heat": 5.2}, {"branch": 3, "at": "q = (1/9, 0, 1/5)", "equivalent_wavevectors": 8, "frequency_cm-1": 81, "speed_km_per_s": 7.4, "lifetime_ps": 8.4, "percent_of_heat": 5.0}, {"branch": 1, "at": "q = (1/9, 0, 0)", "equivalent_wavevectors": 4, "frequency_cm-1": 34, "speed_km_per_s": 4.1, "lifetime_ps": 36, "percent_of_heat": 4.0}, {"branch": 1, "at": "q = (1/9, 0, 1/5)", "equivalent_wavevectors": 8, "frequency_cm-1": 41, "speed_km_per_s": 3.7, "lifetime_ps": 27, "percent_of_heat": 4.0}, {"branch": 3, "at": "q = (0, 0, 1/5)", "equivalent_wavevectors": 2, "frequency_cm-1": 59, "speed_km_per_s": 8.1, "lifetime_ps": 20, "percent_of_heat": 3.7}, {"branch": 1, "at": "q = (2/9, 1/9, 0)", "equivalent_wavevectors": 8, "frequency_cm-1": 64, "speed_km_per_s": 5.7, "lifetime_ps": 7.5, "percent_of_heat": 2.0}, {"branch": 1, "at": "q = (1/9, 1/9, 1/5)", "equivalent_wavevectors": 8, "frequency_cm-1": 43, "speed_km_per_s": 3.1, "lifetime_ps": 20, "percent_of_heat": 2.0}, {"branch": 2, "at": "q = (1/9, 0, 1/5)", "equivalent_wavevectors": 8, "frequency_cm-1": 53, "speed_km_per_s": 4.9, "lifetime_ps": 7.7, "percent_of_heat": 1.9}], "heat_capacity_weighted_anharmonic_linewidth_percent_of_frequency": 3.7, "cubic_forces_at_classical_thermal_displacements_percent_of_harmonic": 19, "four_phonon_percent_of_heat_carrying_phonons_scattering": 8, "tunnelling_percent_of_conductivity": 13}, "ground_state": {"method": "r²SCAN+U", "program": "dft", "energy_above_hull_meV_per_atom": 14, "magnetic_order": "antiferromagnetic"}, "notes_on_the_results": {"notes": ["The conductivity would be 7% higher without four-phonon scattering, and unchanged in the relaxation-time approximation.", "Our own correction for the longest sound waves, which phono3py's mesh samples poorly, gives 13% of the conductivity.", "The grains' walls are taken to scatter every phonon. The conductivity in grains includes 0.88 W/(m K) of tunnelling, which was calculated again with the walls' scattering added to the modes' widths. The values by axis within one grain include tunnelling.", "Tunnelling isn't calculated again for the mean values without four-phonon scattering and with one isotope of each element, but is held at 0.87 W/(m K).", "By the fitted force constants, the lowest optical mode at Γ is 108 cm⁻¹, moving the atoms mostly perpendicular to c, with 58% of its kinetic energy on Sn and 35% on Mo; and the lowest mode of the waves that double the cell, at Z, is 67 cm⁻¹, moving the atoms mostly perpendicular to c, with 38% of its kinetic energy on Sn, 27% on Mo, 18% on Ga and 17% on O. A mode can be low because its atoms are heavy, so these shares needn't show which atom is held most loosely.", "A separate calculation of its harmonic spectrum, by frozen waves, found no imaginary mode at its own wavevectors."]}, "run_times": {"this_property": ["Drawing of randomly displaced supercells: 3 s on 4 vCPUs (AMD EPYC).", "r²SCAN+U single point, 82 runs (spin-polarised): from 13 s (54 atoms, 2×2×2 k-mesh) to 57 s (90 atoms, 2×2×2 k-mesh) on 16 vCPUs, summing to 42 min.", "PBEsol+U single point, 5 runs (18 atoms, spin-polarised): from 14 s (32 k-points, light settings) to 40 s (192 k-points) on 4 vCPUs (AMD EPYC), summing to 1.8 min.", "PBEsol+U search for the lowest filling of the orbitals, 2 runs (18 atoms, 16 k-points, spin-polarised, light settings): 9 to 60 s each on 4 vCPUs (AMD EPYC).", "PBEsol+U relaxation (18 atoms, 75 k-points, spin-polarised, 5 steps): 16 s on 16 vCPUs (AMD EPYC).", "PBEsol+U single point with band energies, 3 runs (18 atoms, 192 k-points, spin-polarised): from 17 s (bands at 53 k-points) to 26 s (bands at 88 k-points) on 16 vCPUs (AMD EPYC), summing to 63 s.", "PBEsol+U DFPT permittivity and Born charges with their ground state (18 atoms, 64 k-points, further k-points of its own for the field's response, spin-polarised): 38 s on 16 vCPUs (AMD EPYC).", "phono3py and FourPhonon, phonon Boltzmann transport with three-phonon scattering and randomly sampled four-phonon processes, after a fit of force constants to given forces (18 atoms, 405 three-phonon q-points): 3.5 min on 16 vCPUs (AMD EPYC).", "Together these used 13 vCPU-hours."]}}